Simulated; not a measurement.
{"formula": "Cu2Ag3", "space_group": "C2/m", "property": "relaxed structure and formation energy", "method": {"name": "r²SCAN", "program": "dft", "known_error": "On alloys and other crystals with few anions or none in our tests, it missed measured formation enthalpies by 0.05 eV per atom and volumes by 1.5% on average. Its competing phases and elements may have used any of our builds. Put on one zero, their energies agreed within 0.13 meV per atom in nine of ten, but about one magnetic run in fifty ended in another state."}, "notes": ["A learned potential took the relaxation's first steps, and DFT finished it. No distortion of lower symmetry was looked for, except any that an order of spins or orbitals brings, so the crystal may be unstable against one.", "The hull is built from a list of measured and predicted phases of these elements, in the same method. Most of those were relaxed by a learned potential and then loosely by DFT, which in a few left the potential's cell as it was.", "In our tests the cohesive energies of 22 transition metals missed by 0.4 eV per atom on average, and a compound carries its elements' errors in proportion.", "The states at the Fermi level are averaged over about 0.1 eV.", "A label such as Cu1 counts that element's sites, in the structure's order.", "The formation energy is relative to fcc Cu and fcc Ag."], "structure": {"cell": {"a": 9.504, "b": 2.857, "c": 11.107, "beta": 97.05}, "sites": [["Cu", "4i", 0.0136, 0, 0.3744], ["Cu", "4i", 0.3495, 0, 0.4735], ["Ag", "4i", 0.1442, 0, 0.0572], ["Ag", "4i", 0.2789, 0, 0.7132], ["Ag", "4i", 0.4321, 0, 0.171]], "relaxed_in": "r²SCAN", "before_relaxation": {"source": "a calculated one from the Open Quantum Materials Database", "space_group": "C2/m", "cell": {"a": 9.583, "b": 2.875, "c": 11.35, "beta": 97.74}, "sites": [["Cu", "4i", 0.0144, 0, 0.3737], ["Cu", "4i", 0.3492, 0, 0.4724], ["Ag", "4i", 0.1441, 0, 0.0567], ["Ag", "4i", 0.2786, 0, 0.7144], ["Ag", "4i", 0.4323, 0, 0.1706]]}}, "values": {"formation_energy_eV_per_atom": 0.058, "energy_above_hull_meV_per_atom": 58, "cohesive_energy_eV_per_atom": 3.22, "band_gap_eV": 0.0, "states_at_fermi_level_per_eV_per_atom": 0.28, "unenhanced_sommerfeld_coefficient_mJ_per_K2_per_mol_of_atoms": 0.67, "density_g_per_cm3": 10.0, "volume_Å3_per_atom": 14.97, "magnetic_order": "none", "dimensions_of_bonding": 3, "is_polar": false, "nearest_neighbours_Å": {"Cu–Cu": 2.46, "Cu–Ag": 2.68, "Ag–Ag": 2.86}, "neighbours": {"Cu1": "7 Cu (4 at 2.46 to 2.47 and 3 at 2.83 to 2.86 Å) and 5 Ag (2 at 2.70, 2 at 2.71 and 1 at 2.83 Å)", "Cu2": "9 Cu (6 at 2.46 to 2.50 and 3 at 2.85 to 2.86 Å) and 3 Ag (2 at 2.68 and 1 at 2.82 Å)", "Ag1": "12 Ag at 2.86 to 2.94 Å [cuboctahedron]", "Ag2": "6 Cu at 2.68 to 2.83 Å and 7 Ag (2 at 2.86, 3 at 2.89 and 2 at 2.94 Å)", "Ag3": "2 Cu at 2.70 Å and 10 Ag at 2.86 to 2.92 Å [cuboctahedron]"}, "lowest_mixture_of_other_formulas": [{"formula": "Ag", "share_of_atoms": 0.6}, {"formula": "Cu", "share_of_atoms": 0.4}], "energy_above_that_mixture_meV_per_atom": 58}, "notes_on_the_results": {"notes": ["Another structure of this formula, one from OQMD in space group P4/nmm, lies 19 meV per atom below the crystal. That structure has a formation energy of 0.039 eV per atom and 14.9 Å³ per atom, and is listed with 10 atoms in its primitive cell. On its own mesh of k-points, that structure's gap is zero in r²SCAN.", "No lower state came from starting with parallel spins."]}, "run_times": {"relaxation_and_ground_state": ["The learned potential PET-MAD, first guess at the structure, which DFT may not use (10 atoms): 9 s on 4 vCPUs (AMD EPYC).", "r²SCAN single point, 2 runs (10 atoms): 26 s (240 k-points, light settings) and 31 s (80 k-points, spin-polarised) on 4 vCPUs (Intel Xeon).", "r²SCAN single point, 3 runs (10 atoms): from 10 s (240 k-points, spin-polarised, light settings) to 18 s (648 k-points) on 16 vCPUs (Intel Xeon), summing to 43 s.", "r²SCAN relaxation, 2 runs (10 atoms, 5 steps): 18 s (300 k-points) and 22 s (648 k-points) on 16 vCPUs (Intel Xeon).", "r²SCAN single point with band energies (10 atoms, 324 k-points, bands at 424 k-points): 36 s on 16 vCPUs (Intel Xeon).", "Together these used 36 vCPU-minutes."]}}